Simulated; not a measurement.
{"formula": "Gd3Pt", "space_group": "Pnma", "property": "Mössbauer parameters", "of": {"nucleus": "155Gd"}, "method": {"name": "r²SCAN", "program": "dft", "known_error": "In our tests its isomer shifts missed 17 measured ones by 0.02 mm/s on average, of a range of 0.7."}, "notes": ["The parameters are for atoms at rest. Velocities are for the γ ray of 86.5 keV. The coupling is eQVzz, for the ground level's tabulated quadrupole moment Q of +1270 mb (Stone, IAEA, INDC(NDS)-0833, 2021). A site's number counts its element's sites in the structure's order.", "The isomer shift is against a source in SmPd₃, from the density at the nucleus by a straight line that is fitted to the measured shifts of 17 sites. Thirteen of those sites are in closely related silicides, and none is in an oxide. In our tests on three metals, Vzz was 0.4 to 1.6 times the measured one.", "Spin–orbit coupling is left out, which can move the gradients at and beside Gd and Pt. In our tests it moved some heavy elements' by next to nothing, and Bi's in Bi₂Se₃ by over half.", "The gradients are those of the magnetic state, whose order, uneven filling of the orbitals or slight distortion can give a site a gradient or an asymmetry that the structure's symmetry forbids.", "The remaining notes are on the crystal's structure and ground state.", "r²SCAN can choose the wrong magnetic order in a metal."], "caution": "The crystal's structure or ground state is in some doubt; see the notes after the results.", "structure": {"cell": {"a": 7.165, "b": 10.003, "c": 6.454}, "sites": [["Gd", "4c", 0.0397, 0.25, 0.157], ["Gd", "8d", 0.1798, 0.0642, 0.6665], ["Pt", "4c", 0.3828, 0.25, 0.927]], "relaxed_in": "r²SCAN", "starting_structure": "a calculated one from the Materials Project"}, "values": {"sites": {"Gd1": {"isomer_shift_mm_per_s": 0.11, "quadrupole_coupling_mm_per_s": -5.29, "Vzz_1e21_V_per_m2": -12.0, "asymmetry": 0.02, "Vzz_axis": "at 22° to its shortest bond (to Pt)"}, "Gd2": {"isomer_shift_mm_per_s": 0.08, "quadrupole_coupling_mm_per_s": 4.06, "Vzz_1e21_V_per_m2": 9.23, "asymmetry": 0.3, "Vzz_axis": "at 84° to its shortest bond (to Pt)"}}, "mean_isomer_shift_mm_per_s": 0.09}, "ground_state": {"method": "r²SCAN", "program": "dft", "energy_above_hull_meV_per_atom": 19, "magnetic_order": "ferromagnetic", "kind_of_order_is_decided_in_this_method": false}, "notes_on_the_results": {"notes": ["No hyperfine field is given, since in our tests at Eu and Gd its contact part was 3 to 8 times the whole measured field.", "The remaining notes are on the crystal's structure and ground state.", "The magnetic order is undecided, since the lowest states are too close to rank with confidence."]}, "run_times": {"this_property": ["r²SCAN single point with electric field gradients, 2 runs (16 atoms, spin-polarised): 2.3 min (200 k-points) and 3.3 min (420 k-points) on 16 vCPUs (AMD EPYC)."]}}